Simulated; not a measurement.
{"formula": "Sr2PbPuO6", "space_group": "P2_1/c", "property": "relaxed structure and formation energy", "method": {"name": "r²SCAN", "program": "dft", "known_error": "On compounds of Pa to Cm in our tests, with or without rVV10, it missed over 50 measured formation enthalpies by 0.07 to 0.08 eV per atom and 147 volumes by 2.2% on average."}, "notes": ["A learned potential took the relaxation's first steps, and DFT finished it. No distortion of lower symmetry was looked for, except any that an order of spins or orbitals brings, so the crystal may be unstable against one.", "The values with spin–orbit coupling rest on a further run, with no atom moved and the spins started along c. All the others leave it out. With Pa to Cm we haven't tested the coupling's effect on the formation energy against measurement, and it can differ much between functionals and between programs.", "The hull is built from a list of measured and predicted phases of these elements, in the same method. Most of those were relaxed by a learned potential and then loosely by DFT, which in a few left the potential's cell as it was.", "In our tests the cohesive energies of Th to Cm missed by up to 1 eV per atom.", "Without spin–orbit coupling, which lowers free atoms of Tl, Pb, Bi and Po, the cohesive energy is too high.", "The density takes Pu's mass number as 244.", "A label such as O1 counts that element's sites, in the structure's order.", "The formation energy is relative to fcc Sr (ferromagnetic in r²SCAN, unlike the real metal; the moments lower that metal by about 8 meV per Sr atom), fcc Pb, distorted δ-Pu (not its usual form, antiferromagnetic in r²SCAN, unlike the real metal) and O₂ molecules.", "Our list of phases has no other structure of this formula, so none was compared.", "A partly filled 5f shell has several states in r²SCAN, and a calculation can end in one that is up to 0.1 eV per atom above the lowest, with another gap and another ranking of the magnetic orders.", "The moments on plutonium are the spins alone, without the orbital moment, which opposes the spin and is usually as large or larger. The real moments on plutonium, and their order, may be quite different, or they may vanish.", "Plutonium has no stable isotope, so this crystal is radioactive.", "Its gap is called direct or indirect in the zone of the magnetic cell, which is twice as large as the crystal's primitive cell and folds its bands. r²SCAN puts the filled 5f levels of plutonium too high and the empty ones too low, so the real gap may be much wider than r²SCAN's, as it was by 1.5 to 2 eV in our tests of three dioxides.", "r²SCAN can choose the wrong magnetic order, or give one to a crystal that really has none."], "caution": "Some of these results are doubtful; see the notes after them.", "structure": {"cell": {"a": 5.987, "b": 6.253, "c": 10.422, "beta": 124.7}, "sites": [["Sr", "4e", 0.2304, 0.0537, 0.7447], ["Pb", "2a", 0, 0, 0], ["Pu", "2d", 0.5, 0, 0.5], ["O", "4e", 0.1707, 0.1721, 0.4528], ["O", "4e", 0.2522, 0.7269, 0.4251], ["O", "4e", 0.3935, 0.0609, 0.2754]], "relaxed_in": "r²SCAN", "before_relaxation": {"source": "a calculated one from the Alexandria database", "space_group": "P2_1/c", "cell": {"a": 6.034, "b": 6.293, "c": 10.54, "beta": 124.61}, "sites": [["Sr", "4e", 0.2292, 0.0527, 0.7446], ["Pb", "2a", 0, 0, 0], ["Pu", "2d", 0.5, 0, 0.5], ["O", "4e", 0.1705, 0.1754, 0.4495], ["O", "4e", 0.2526, 0.7281, 0.4243], ["O", "4e", 0.3953, 0.0603, 0.2768]]}}, "values": {"formation_energy_eV_per_atom": -2.653, "energy_above_hull_meV_per_atom": 54, "cohesive_energy_eV_per_atom": 5.32, "band_gap_eV": 0.89, "gap_is_direct": true, "least_direct_gap_eV": 0.89, "density_g_per_cm3": 7.48, "volume_Å3_per_atom": 16.04, "magnetic_order": "antiferromagnetic", "kind_of_order_is_decided_in_this_method": true, "net_moment_μB_per_formula_unit": 0.0, "formation_energy_with_spin_orbit_eV_per_atom": -2.671, "band_gap_with_spin_orbit_eV": 1.13, "dimensions_of_bonding": 3, "is_polar": false, "nearest_neighbours_Å": {"Pu–O": 2.05, "Pb–O": 2.46, "Sr–O": 2.48}, "neighbours": {"Sr": "8 O at 2.48 to 3.24 Å [1 more O at 3.69 Å]", "Pb": "6 O (2 at 2.46 and 4 at 2.50 Å) [PbO₆ octahedron, angles 83 to 97°]", "Pu": "6 O (2 at 2.05, 2 at 2.08 and 2 at 2.10 Å) [PuO₆ octahedron]", "O1": "1 Pu at 2.05 Å, 1 Pb at 2.46 Å and 3 Sr (1 at 2.52, 1 at 2.94 and 1 at 2.95 Å)", "O2": "1 Pu at 2.10 Å, 1 Pb at 2.50 Å and 3 Sr (1 at 2.52, 1 at 2.75 and 1 at 3.24 Å)", "O3": "1 Pu at 2.08 Å, 2 Sr at 2.48 and 2.55 Å and 1 Pb at 2.50 Å"}, "shortest_distances_of_other_pairs_Å": {"Sr–Pb": 3.49, "Sr–Pu": 3.55}, "lowest_mixture_of_other_formulas": [{"formula": "Sr2PuO5", "space_group": "P2_1/c", "share_of_atoms": 0.8, "formation_energy_eV_per_atom": -3.071, "structure_is_by_analogy": true}, {"formula": "PbO", "space_group": "P4/nmm", "share_of_atoms": 0.2, "formation_energy_eV_per_atom": -1.248, "structure_is_from": "the Materials Project"}], "energy_above_that_mixture_meV_per_atom": 54}, "notes_on_the_results": {"notes": ["Through its 8 O, Sr shares faces with 1 Pb and 1 Pu, edges with 4 Sr, 2 Pb and 2 Pu, and corners with 6 Sr, 1 Pb and 1 Pu. Through its 6 O, Pb shares faces with 2 Sr, edges with 4 Sr, and corners with 2 Sr and 6 Pu. Through its 6 O, Pu shares faces with 2 Sr, edges with 4 Sr, and corners with 2 Sr and 6 Pb.", "Spin–orbit coupling changes the gap by at most a third, and on average narrows the direct gaps by under a third of the least one, so the bands are taken not to be inverted by it. Its band edges weren't searched for again with spin–orbit coupling, so its gap with that may be too wide.", "Spin–orbit coupling takes its largest spin moment from 2.12 to 0.03 μB.", "A run with spin–orbit coupling can settle in several states, so it was started both afresh and from the saved density of a run without the coupling. A further start, from very small moments on Pu, ended 12 meV per Pu atom below the lower of those, which had a gap of 0.71 eV. So that further start gives the values with the coupling. In the state that is given, Pu's spin density nearly cancels within the atom, so its moment may exist only without the coupling. These starts can't rule out a still lower state. Each run that read the density was on the DFT code, and its time includes a repeat of the run that saved it."]}, "run_times": {"relaxation_and_ground_state": ["The learned potential PET-OMat, first guess at the structure, which DFT may not use (20 atoms): 8 s on 4 vCPUs (AMD EPYC).", "r²SCAN single point, 5 runs (20 atoms): from 26 s (36 k-points, light settings) to 2.5 min (36 k-points, spin-polarised) on 4 vCPUs (Intel Xeon), summing to 7.7 min.", "r²SCAN single point, 19 runs (spin-polarised): from 21 s (20 atoms, 48 k-points, light settings) to 3.3 min (40 atoms, 20 k-points, light settings) on 16 vCPUs (Intel Xeon), summing to 29 min.", "r²SCAN relaxation (20 atoms, 60 k-points, spin-polarised, 8 steps): 3.3 min on 16 vCPUs (Intel Xeon).", "r²SCAN single point with band energies, 3 runs (40 atoms, spin-polarised): from 80 s (24 k-points, bands at 12 k-points) to 4.4 min (60 k-points, bands at 96 k-points) on 16 vCPUs (Intel Xeon), summing to 7.9 min.", "r²SCAN+SOC single point with band energies, 3 runs (40 atoms, 24 k-points, bands at 12 k-points): 11 to 19 min each on 16 vCPUs (Intel Xeon), summing to 45 min.", "Together these used 23 vCPU-hours."]}}